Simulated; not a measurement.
{"formula": "MoB2", "space_group": "P6/mmm", "property": "surface energy and work function", "of": {"face": "(0 0 0 1)", "termination": "half a plane of Mo, with 2 B at 1.66 Å beneath it as cut"}, "method": {"name": "r²SCAN on a slab", "program": "dft", "known_error": "In our r²SCAN tests, work functions were 0.2 eV too low on average and up to 0.7 (37 faces of 16 crystals), and five elements' mean surface energies within 21% of measurement; compounds' are untested."}, "notes": ["The surface stress is rough: in our test on one face of a metal, it went from 0.8 to 1.9 N/m with the mesh and the thickness.", "The cut leaves half of one plane on each side, and a face that ends in a whole plane can have very different values.", "The slab is bare and stoichiometric. A learned potential (PET-OMat) chose its cut and starting positions, from which r²SCAN relaxed it. A reconstruction may have been missed, and no other thickness was tried.", "The remaining notes are on the crystal's structure and ground state.", "A real form can lie above another if it is made at high pressure or temperature. DFT can also misrank two forms, as r²SCAN puts rutile above anatase, and hcp Co above bcc."], "values": {"surface_energy_J_per_m2": 2.07, "work_function_eV": 3.68, "tensile_surface_stress_averaged_over_directions_N_per_m": -4.1, "outer_atoms_move_out_from_slab_middle_A": {"Mo": -0.48}}, "structure": {"cell": {"a": 3.017, "c": 3.324}, "sites": [["Mo", "1a", 0, 0, 0], ["B", "2d", "1/3", "2/3", 0.5]], "relaxed_in": "r²SCAN", "starting_structure": "a calculated one from the Materials Project", "slab": {"atoms": 30, "thickness_A": 16.6, "surface_cell": {"a": 3.02, "b": 5.23, "gamma": 90.0}}}, "ground_state": {"method": "r²SCAN", "program": "dft", "energy_above_hull_meV_per_atom": 178, "magnetic_order": "none"}, "notes_on_the_results": {"notes": ["The cut breaks 76.1 Mo–B (2.41 Å) and 38.1 Mo–Mo (3.02 to 3.32 Å) bonds per nm², for the two new faces together.", "Another cut of this face gives 2.32 J/m², as the mean of its two sides.", "The remaining notes are on the crystal's structure and ground state.", "The crystal lies 178 meV per atom above another structure of this formula, one from the Materials Project in space group R-3m."]}, "run_times": {"this_property": ["The learned potential PET-OMat, first guess at the structure, which DFT may not use (3 atoms): 11 s on 4 vCPUs (AMD EPYC).", "The learned potential PET-OMat, screening and relaxations of candidate slabs, 3 runs (at most 112 atoms): from 25 s (1 face) to 1.7 min (12 faces) on 16 vCPUs (AMD EPYC), summing to 2.5 min.", "r²SCAN relaxation in a fixed cell, 4 runs (cell with vacuum): from 9 s (15 atoms, 144 k-points, 5 steps) to 40 s (36 atoms, 72 k-points, 8 steps) on 16 vCPUs (AMD EPYC), summing to 1.7 min.", "r²SCAN single point, 4 runs: from 6 s (6 atoms, 3,960 k-points) to 43 s (36 atoms, 162 k-points, cell with vacuum) on 16 vCPUs (AMD EPYC), summing to 1.7 min.", "r²SCAN single point, 4 runs: from 9 s (3 atoms, 6,480 k-points) to 51 s (3 atoms, 10,368 k-points) on 4 vCPUs (AMD EPYC), summing to 2.0 min.", "Together these used 1.7 vCPU-hours.", "These runs were for 4 cuts of its faces together."]}}